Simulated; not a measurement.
{"material": "amorphous Zn₀.₆Y₀.₄O₁.₂ on monolayer WS₂", "family": "amorphous insulators on monolayer channels", "design": {"channel": "WS2", "host": "Zn", "guest": "Y", "share": 0.4, "nitrogen": 0}, "what": "one periodic stack of amorphous Zn₀.₆Y₀.₄O₁.₂ and monolayer WS₂, with two interfaces", "formula": "W12Y24Zn36H8O76S24", "method": "A stack is periodic, with one perfect trigonal prismatic sheet of 12 formula units between the two faces of a film of the insulator. The film was melted and quenched alone by the learned potential PET-MAD, with every mass set to 25 u, and four hydrogens on each face, which extra anions balance (two H₂O in an oxide). Restraints kept it within 21 Å, the anions apart, and each hydrogen on an anion near its face. That potential, with D3's dispersion, laid the sheet on the film and set the stack's height. Then r²SCAN+rVV10 relaxed its atoms for up to about eight steps at Γ, and r²SCAN at one other k-point lined up the sheet and the film's middle by the potentials at their atoms. The insulator's edges are medians over 6 cells of the glass alone, which PET-MAD quenched and r²SCAN relaxed. They are from PBE0 with 1/ε∞ of exact exchange, in one snapshot of PET-MAD's zero-point and 300 K vibrations. The sheet is cut from the 2H crystal, as r²SCAN+rVV10 relaxes that. Its edges are the free sheet's in HSE06, each moved as spin–orbit coupling moves r²SCAN's. The code is our DFT code, but for the crystal, the spin–orbit shifts and the glass's ε∞, which are VASP's.", "check_against_measurements": {"summary": "This method failed its check, against 20 barriers for holes by photoemission on MoS₂ and WS₂ of one or more layers. A change of insulator was 1.31 eV off (root mean square), where 0.5 was allowed and predicting no change gives 1.28. The values were 1.0 eV off, and the worst, one each of TiO₂ and ZnO, 2.5 eV. Three changes of channel on silica were 0.95 eV off, against 0.57. Six conduction edges by internal photoemission were from 0.4 eV too low to 1.4 eV too high. These figures are from before hydrogen was tethered to the anions in the melt. The channel's gap, which the barrier for electrons subtracts, is unchecked, as are the density, the permittivity and the bonds.", "properties": {}}, "caveats": ["The barriers rest on the dipoles of the film's faces, which the potential and the assumed amount of hydrogen set, and the standard errors leave that out. The potential feels no long-range field, and nothing keeps a film unpolarised. So a stack's barriers are for the film's middle, between faces whose own can differ by 2 eV. An insulator that is grown on a sheet may meet it quite differently, and its screening of the sheet's gap isn't included.", "A stack has a gap if r²SCAN gives it over 0.3 eV at its one k-point. The others are averaged in, and the mean is unsound if they are the majority.", "By our own rule, a cell is partly crystallised if its cations' strongest Bragg peak is over half a perfect crystal's. Glassy ones have 0.15 to 0.4 of it, and some lie between.", "The hybrid's gaps of these glasses can miss those of real films by about 2 eV either way. Silica's is 9.9 eV against a measured 8.9 (Afanas'ev and Stesmans, 2000).", "The quick quench leaves defects in some films, such as molecules of water, or silicon with under four anions."], "this_stack": {"electron_barrier_ev": 1.581, "hole_barrier_ev": 0.521, "r2scan_gap_at_one_k_point_ev": 1.43}, "mean_of_all_stacks": {"electron_barrier_ev": 1.341, "hole_barrier_ev": 0.764, "percent_with_a_gap": 100.0}, "partly_crystallised": false, "strongest_bragg_peak_of_the_cations": 0.172, "closest_pair_across_without_hydrogen": {"atoms": "S–O", "angstrom": 2.91}, "hydrogens_on_no_anion": 0, "oxygens_with_two_or_more_hydrogens": 0, "quench_ps": 15.9, "structure_from_learned_potential": {"lattice_angstrom": [[10.97, 0.0, 0.0], [-5.485, 9.5, 0.0], [0.0, 0.0, 26.364]], "sites_fractional": [["W", 0.1798, 0.6837, 0.0669], ["S", 0.846, 0.3482, 0.007], ["S", 0.8455, 0.3509, 0.1257], ["W", 0.3458, 0.0168, 0.0672], ["S", 0.0146, 0.6848, 0.0067], ["S", 0.0109, 0.6841, 0.1244], ["W", 0.1791, 0.1847, 0.0665], ["S", 0.8458, 0.8505, 0.007], ["S", 0.8457, 0.8495, 0.1257], ["W", 0.3456, 0.5164, 0.0666], ["S", 0.0121, 0.1833, 0.0074], ["S", 0.0122, 0.1832, 0.1261], ["W", 0.5131, 0.8514, 0.0665], ["S", 0.1794, 0.517, 0.0077], ["S", 0.1793, 0.517, 0.126], ["W", 0.5127, 0.3497, 0.0666], ["S", 0.1805, 0.0179, 0.0073], ["S", 0.1783, 0.0192, 0.125], ["W", 0.68, 0.6836, 0.066], ["S", 0.3462, 0.3503, 0.0073], ["S", 0.3471, 0.351, 0.1259], ["W", 0.8451, 0.0165, 0.0667], ["S", 0.5122, 0.6834, 0.0073], ["S", 0.5124, 0.6847, 0.1247], ["W", 0.6793, 0.1827, 0.067], ["S", 0.3456, 0.8498, 0.0078], ["S", 0.3469, 0.8506, 0.1261], ["W", 0.8472, 0.5158, 0.0651], ["S", 0.5127, 0.1831, 0.0082], ["S", 0.5123, 0.1839, 0.1263], ["W", 0.0126, 0.8514, 0.066], ["S", 0.6791, 0.5162, 0.0068], ["S", 0.6827, 0.5161, 0.124], ["W", 0.0121, 0.3497, 0.0668], ["S", 0.6789, 0.0167, 0.0072], ["S", 0.6789, 0.0163, 0.1261], ["Zn", 0.4177, 0.4332, 0.5009], ["O", 0.862, 0.6291, 0.6384], ["Y", 0.4251, 0.4414, 0.2672], ["O", 0.1102, 0.8709, 0.6111], ["O", 0.5054, 0.4889, 0.6861], ["Y", 0.0379, 0.5813, 0.7975], ["Y", 0.2011, 0.9082, 0.683], ["O", 0.383, 0.1075, 0.71], ["Zn", 0.3606, 0.1322, 0.5482], ["Zn", 0.7469, 0.8194, 0.297], ["Zn", 0.904, 0.043, 0.5225], ["O", 0.2155, 0.6126, 0.4969], ["Zn", 0.508, 0.2441, 0.4311], ["O", 0.4342, 0.8601, 0.4325], ["O", 0.6163, 0.5966, 0.2178], ["Zn", 0.3654, 0.9291, 0.2393], ["O", 0.0793, 0.4915, 0.609], ["O", 0.4917, 0.9656, 0.7917], ["Zn", 0.4304, 0.8925, 0.608], ["Zn", 0.9383, 0.5452, 0.5884], ["Y", 0.7012, 0.9509, 0.7742], ["Zn", 0.0548, 0.2569, 0.789], ["O", 0.1557, 0.2721, 0.6503], ["O", 0.8623, 0.8509, 0.5435], ["Zn", 0.7699, 0.2542, 0.4169], ["Zn", 0.0103, 0.1139, 0.6911], ["Zn", 0.349, 0.6596, 0.4391], ["O", 0.0814, 0.7593, 0.7447], ["O", 0.7933, 0.8507, 0.8203], ["O", 0.0436, 0.7504, 0.85], ["O", 0.3337, 0.0654, 0.2912], ["Zn", 0.5283, 0.2022, 0.2742], ["O", 0.2558, 0.3168, 0.7659], ["O", 0.7241, 0.1482, 0.7319], ["Y", 0.89, 0.8504, 0.6282], ["Zn", 0.2549, 0.4119, 0.3743], ["Y", 0.1876, 0.0894, 0.4575], ["O", 0.7476, 0.3829, 0.5682], ["O", 0.0971, 0.0056, 0.3442], ["O", 0.792, 0.8157, 0.3697], ["Y", 0.3683, 0.9276, 0.357], ["Zn", 0.5438, 0.1307, 0.7523], ["O", 0.2091, 0.2335, 0.2464], ["O", 0.9554, 0.9965, 0.4551], ["O", 0.4321, 0.0044, 0.5488], ["O", 0.5572, 0.6498, 0.3101], ["O", 0.3889, 0.0042, 0.9067], ["Zn", 0.2545, 0.5742, 0.5652], ["Zn", 0.6623, 0.6641, 0.8032], ["O", 0.7021, 0.8864, 0.6963], ["Zn", 0.8107, 0.328, 0.7046], ["O", 0.6362, 0.438, 0.4105], ["O", 0.9963, 0.5467, 0.2325], ["O", 0.9785, 0.4892, 0.7187], ["Y", 0.7121, 0.091, 0.304], ["O", 0.6445, 0.2271, 0.474], ["O", 0.2059, 0.0233, 0.8059], ["Y", 0.3259, 0.533, 0.7978], ["O", 0.1238, 0.2443, 0.4144], ["O", 0.6658, 0.357, 0.6798], ["Y", 0.7564, 0.4744, 0.4886], ["O", 0.5951, 0.0804, 0.6262], ["Y", 0.6332, 0.4806, 0.6122], ["O", 0.1758, 0.5341, 0.3942], ["O", 0.1533, 0.0882, 0.5414], ["O", 0.6393, 0.2145, 0.3488], ["O", 0.1772, 0.8812, 0.2171], ["O", 0.3916, 0.3677, 0.3456], ["O", 0.946, 0.0843, 0.7624], ["Zn", 0.3056, 0.3821, 0.6947], ["O", 0.5301, 0.2944, 0.7841], ["Y", 0.0993, 0.0062, 0.2602], ["O", 0.2509, 0.4003, 0.5413], ["O", 0.9369, 0.2342, 0.5324], ["Zn", 0.2981, 0.1683, 0.3456], ["Zn", 0.3813, 0.7984, 0.7483], ["Zn", 0.7249, 0.0522, 0.6643], ["O", 0.6062, 0.5362, 0.5293], ["Zn", 0.2354, 0.2489, 0.5872], ["O", 0.5019, 0.5207, 0.8416], ["Y", 0.9566, 0.7652, 0.3541], ["Y", 0.9386, 0.0553, 0.3769], ["Y", 0.6888, 0.1607, 0.5458], ["O", 0.176, 0.8859, 0.479], ["O", 0.3426, 0.8101, 0.6771], ["O", 0.2903, 0.5527, 0.7136], ["Y", 0.9878, 0.8887, 0.783], ["O", 0.4326, 0.7207, 0.5913], ["Y", 0.0933, 0.3769, 0.4729], ["O", 0.921, 0.4221, 0.4488], ["Zn", 0.3622, 0.913, 0.4873], ["O", 0.3483, 0.0871, 0.4024], ["O", 0.8936, 0.0889, 0.6287], ["Zn", 0.1476, 0.5542, 0.6761], ["O", 0.5214, 0.7199, 0.7664], ["O", 0.0186, 0.9409, 0.6993], ["Zn", 0.9074, 0.6296, 0.7066], ["O", 0.882, 0.6719, 0.4317], ["Zn", 0.4348, 0.7215, 0.3013], ["O", 0.6094, 0.3983, 0.2746], ["O", 0.7828, 0.6049, 0.7652], ["Zn", 0.318, 0.1845, 0.7673], ["O", 0.9368, 0.3161, 0.2862], ["O", 0.6626, 0.6996, 0.618], ["O", 0.5625, 0.0655, 0.2425], ["Zn", 0.0955, 0.3029, 0.2663], ["Zn", 0.0602, 0.8475, 0.5412], ["Y", 0.076, 0.6606, 0.4499], ["O", 0.4241, 0.265, 0.6048], ["O", 0.2621, 0.7008, 0.8074], ["Y", 0.2986, 0.9106, 0.8402], ["Zn", 0.7055, 0.4113, 0.3456], ["Y", 0.588, 0.6031, 0.392], ["O", 0.1476, 0.7589, 0.3713], ["O", 0.9611, 0.639, 0.525], ["O", 0.2945, 0.7665, 0.2856], ["O", 0.6377, 0.752, 0.4561], ["Zn", 0.015, 0.2843, 0.6009], ["O", 0.249, 0.4875, 0.2931], ["Zn", 0.5065, 0.1868, 0.6508], ["Y", 0.8051, 0.5748, 0.2419], ["Y", 0.5123, 0.695, 0.6746], ["O", 0.5478, 0.8997, 0.3344], ["Y", 0.1092, 0.576, 0.3172], ["O", 0.9027, 0.7871, 0.2699], ["O", 0.8837, 0.555, 0.3202], ["O", 0.7692, 0.0891, 0.3966], ["O", 0.8739, 0.0267, 0.2904], ["O", 0.3942, 0.2512, 0.4878], ["Zn", 0.617, 0.4508, 0.733], ["Zn", 0.6444, 0.9341, 0.4411], ["O", 0.3896, 0.5105, 0.4371], ["Zn", 0.8371, 0.7993, 0.4636], ["Y", 0.6189, 0.7491, 0.5417], ["O", 0.6856, 0.9709, 0.5168], ["O", 0.0914, 0.4206, 0.8185], ["H", 0.042, 0.5404, 0.2022], ["H", 0.6193, 0.6644, 0.194], ["H", 0.1218, 0.7805, 0.2133], ["H", 0.9291, 0.3786, 0.2611], ["H", 0.5213, 0.5276, 0.8773], ["H", 0.0019, 0.7453, 0.8827], ["H", 0.5455, 0.3306, 0.8182], ["H", 0.4426, 0.0662, 0.9336]]}, "structure_after_r2scan": {"lattice_angstrom": [[10.97, 0.0, 0.0], [-5.485, 9.5, 0.0], [0.0, 0.0, 26.364]], "sites_fractional": [["W", 0.2436, 0.7232, 0.0595], ["S", 0.9094, 0.3883, 0.9991], ["S", 0.9097, 0.3896, 0.1182], ["W", 0.4089, 0.0562, 0.0599], ["S", 0.078, 0.7246, 0.9993], ["S", 0.0752, 0.7222, 0.1177], ["W", 0.2429, 0.2233, 0.0592], ["S", 0.9097, 0.89, 0.9999], ["S", 0.9106, 0.8906, 0.1193], ["W", 0.4097, 0.5563, 0.0597], ["S", 0.0759, 0.2225, 0.9996], ["S", 0.0761, 0.2235, 0.1188], ["W", 0.5762, 0.8907, 0.0599], ["S", 0.2438, 0.5568, 0.9998], ["S", 0.2423, 0.5557, 0.1191], ["W", 0.5764, 0.39, 0.0597], ["S", 0.2434, 0.057, 0.9999], ["S", 0.2426, 0.0578, 0.119], ["W", 0.7439, 0.7234, 0.0596], ["S", 0.4102, 0.3904, 0.9999], ["S", 0.4091, 0.3891, 0.1191], ["W", 0.9093, 0.0566, 0.0594], ["S", 0.5767, 0.7237, 0.0003], ["S", 0.5767, 0.7244, 0.1184], ["W", 0.7427, 0.2227, 0.0593], ["S", 0.4101, 0.8898, 0.0006], ["S", 0.4087, 0.8896, 0.1198], ["W", 0.9102, 0.5559, 0.0581], ["S", 0.5755, 0.2229, 0.0003], ["S", 0.5766, 0.2234, 0.1193], ["W", 0.077, 0.8908, 0.0593], ["S", 0.7423, 0.5565, 0.9996], ["S", 0.7464, 0.5564, 0.1185], ["W", 0.0763, 0.3895, 0.0589], ["S", 0.7423, 0.0559, 0.9999], ["S", 0.7433, 0.0574, 0.1194], ["Zn", 0.402, 0.4216, 0.5033], ["O", 0.8431, 0.616, 0.6414], ["Y", 0.4122, 0.4315, 0.2673], ["O", 0.0895, 0.8577, 0.6149], ["O", 0.487, 0.4751, 0.6887], ["Y", 0.0169, 0.5686, 0.8007], ["Y", 0.1801, 0.9007, 0.687], ["O", 0.3645, 0.0978, 0.7132], ["Zn", 0.3491, 0.123, 0.5497], ["Zn", 0.7332, 0.8158, 0.3001], ["Zn", 0.8848, 0.0307, 0.5252], ["O", 0.1984, 0.597, 0.4971], ["Zn", 0.4928, 0.2315, 0.4331], ["O", 0.4211, 0.8478, 0.4329], ["O", 0.5956, 0.5673, 0.2108], ["Zn", 0.3499, 0.9293, 0.2409], ["O", 0.064, 0.4824, 0.6118], ["O", 0.4694, 0.9523, 0.7916], ["Zn", 0.406, 0.8773, 0.6097], ["Zn", 0.9221, 0.5349, 0.5911], ["Y", 0.6811, 0.9391, 0.7763], ["Zn", 0.0333, 0.2451, 0.7917], ["O", 0.1387, 0.2561, 0.653], ["O", 0.8448, 0.8399, 0.5468], ["Zn", 0.756, 0.2411, 0.4191], ["Zn", 0.9903, 0.1016, 0.694], ["Zn", 0.3317, 0.6464, 0.4389], ["O", 0.063, 0.7505, 0.7489], ["O", 0.772, 0.8389, 0.8233], ["O", 0.0267, 0.7407, 0.8536], ["O", 0.3193, 0.0572, 0.2937], ["Zn", 0.5162, 0.1946, 0.2788], ["O", 0.2346, 0.3043, 0.7689], ["O", 0.7091, 0.1399, 0.7347], ["Y", 0.8692, 0.836, 0.6311], ["Zn", 0.2433, 0.3953, 0.3822], ["Y", 0.1713, 0.0764, 0.4601], ["O", 0.7313, 0.3704, 0.5706], ["O", 0.083, 0.9973, 0.3475], ["O", 0.7791, 0.8076, 0.3718], ["Y", 0.3548, 0.9138, 0.3582], ["Zn", 0.5282, 0.1215, 0.7534], ["O", 0.1956, 0.2261, 0.2444], ["O", 0.9391, 0.9831, 0.4581], ["O", 0.4161, 0.9917, 0.5496], ["O", 0.5476, 0.6402, 0.3086], ["O", 0.3871, 0.0087, 0.9047], ["Zn", 0.2369, 0.563, 0.5669], ["Zn", 0.6414, 0.6522, 0.8057], ["O", 0.6823, 0.8737, 0.6986], ["Zn", 0.7997, 0.3199, 0.7062], ["O", 0.6179, 0.4257, 0.4119], ["O", 0.9817, 0.5501, 0.2304], ["O", 0.9652, 0.4834, 0.7209], ["Y", 0.6996, 0.0825, 0.303], ["O", 0.6308, 0.2166, 0.4762], ["O", 0.1865, 0.0128, 0.8085], ["Y", 0.3046, 0.5204, 0.8], ["O", 0.1064, 0.2315, 0.4208], ["O", 0.649, 0.3427, 0.6827], ["Y", 0.7388, 0.4622, 0.4909], ["O", 0.5696, 0.0629, 0.6293], ["Y", 0.6162, 0.4676, 0.6146], ["O", 0.1702, 0.523, 0.3901], ["O", 0.1411, 0.0743, 0.544], ["O", 0.6275, 0.2045, 0.3487], ["O", 0.1654, 0.8868, 0.213], ["O", 0.3667, 0.3545, 0.3451], ["O", 0.9259, 0.0715, 0.7653], ["Zn", 0.2856, 0.3703, 0.6977], ["O", 0.5148, 0.2832, 0.7875], ["Y", 0.0844, 0.0025, 0.2635], ["O", 0.235, 0.3885, 0.5443], ["O", 0.9184, 0.2217, 0.5365], ["Zn", 0.2857, 0.1569, 0.3491], ["Zn", 0.3592, 0.7819, 0.7499], ["Zn", 0.7042, 0.0406, 0.6671], ["O", 0.5915, 0.5249, 0.5318], ["Zn", 0.2184, 0.2351, 0.5897], ["O", 0.4805, 0.5085, 0.8439], ["Y", 0.9437, 0.7568, 0.3566], ["Y", 0.9234, 0.0459, 0.3801], ["Y", 0.6699, 0.1474, 0.5491], ["O", 0.1609, 0.8729, 0.4812], ["O", 0.3063, 0.7869, 0.6787], ["O", 0.2723, 0.5411, 0.7159], ["Y", 0.9668, 0.8774, 0.7866], ["O", 0.4143, 0.7088, 0.594], ["Y", 0.0721, 0.3608, 0.4785], ["O", 0.9078, 0.4108, 0.4503], ["Zn", 0.3499, 0.9058, 0.4867], ["O", 0.3334, 0.072, 0.405], ["O", 0.8741, 0.0798, 0.6321], ["Zn", 0.1398, 0.5654, 0.6776], ["O", 0.5016, 0.7085, 0.7688], ["O", 0.994, 0.9256, 0.7026], ["Zn", 0.8909, 0.6201, 0.7095], ["O", 0.8634, 0.6581, 0.4332], ["Zn", 0.4148, 0.7064, 0.2975], ["O", 0.5965, 0.391, 0.278], ["O", 0.7648, 0.5935, 0.7685], ["Zn", 0.3026, 0.177, 0.7712], ["O", 0.9301, 0.3138, 0.2846], ["O", 0.643, 0.685, 0.6204], ["O", 0.5496, 0.0625, 0.2417], ["Zn", 0.0931, 0.3093, 0.2632], ["Zn", 0.0497, 0.8401, 0.5445], ["Y", 0.0584, 0.6491, 0.4524], ["O", 0.4091, 0.2537, 0.6065], ["O", 0.2419, 0.6884, 0.8104], ["Y", 0.2787, 0.8994, 0.8407], ["Zn", 0.6941, 0.4028, 0.3484], ["Y", 0.5788, 0.5979, 0.3934], ["O", 0.133, 0.7463, 0.3737], ["O", 0.9431, 0.6285, 0.5272], ["O", 0.2759, 0.7656, 0.2862], ["O", 0.627, 0.7413, 0.4586], ["Zn", 0.9977, 0.2751, 0.606], ["O", 0.2477, 0.5004, 0.2798], ["Zn", 0.4869, 0.1746, 0.6538], ["Y", 0.7895, 0.5676, 0.2454], ["Y", 0.4943, 0.6802, 0.677], ["O", 0.5336, 0.8867, 0.3302], ["Y", 0.0973, 0.5692, 0.3169], ["O", 0.8888, 0.7808, 0.2714], ["O", 0.8719, 0.5475, 0.3219], ["O", 0.7491, 0.0739, 0.398], ["O", 0.8644, 0.022, 0.2927], ["O", 0.3789, 0.2403, 0.4892], ["Zn", 0.6011, 0.4388, 0.7352], ["Zn", 0.6304, 0.9206, 0.4442], ["O", 0.3818, 0.503, 0.4393], ["Zn", 0.8258, 0.7858, 0.4694], ["Y", 0.6006, 0.736, 0.5441], ["O", 0.6682, 0.9587, 0.5196], ["O", 0.0711, 0.409, 0.8217], ["H", 0.0354, 0.551, 0.2014], ["H", 0.6022, 0.6517, 0.197], ["H", 0.1093, 0.7853, 0.2163], ["H", 0.9162, 0.3718, 0.2595], ["H", 0.4992, 0.5096, 0.8796], ["H", 0.986, 0.735, 0.8864], ["H", 0.5332, 0.3204, 0.8215], ["H", 0.4516, 0.0948, 0.9213]]}, "definitions": "The barrier for holes is the channel's valence edge less the insulator's, and that for electrons is the insulator's conduction edge less the channel's. By our own rule, the glass's valence edge passes over one filled level for every 20 anions, which in oxides usually puts it 0.2 to 0.7 eV under the highest, and with nitrogen can put it further. Its conduction edge passes over up to as many empty levels that are spread over fewer than ten atoms.", "run_times": ["r²SCAN and HSE06 on the channel in our DFT code, 2 runs (3 to 12 atoms): 22 to 28 s each on 16 vCPUs (AMD EPYC, Intel Xeon).", "melt, quench and vibrations of the glass with PET-MAD, 6 runs (121 atoms): 2,053 to 3,051 s each on 4 vCPUs (AMD EPYC).", "r²SCAN relaxation of the glass in our DFT code, 6 runs (121 atoms): 161 to 612 s each on 16 vCPUs (AMD EPYC).", "levels of the glass in our DFT code, once with HSE06 and twice with dielectric-dependent PBE0, 6 runs (121 atoms): 383 to 697 s each on 16 vCPUs (AMD EPYC, Intel Xeon).", "melt and quench of the film with PET-MAD, 16 runs (144 atoms): 1,755 to 3,097 s each on 4 vCPUs (AMD EPYC, Intel Xeon).", "relaxation of the sheet on the film with PET-MAD and D3, 16 runs (180 atoms): 437 to 647 s each on 4 vCPUs (AMD EPYC, Intel Xeon).", "r²SCAN+rVV10 relaxation of the stack in our DFT code, 16 runs (180 atoms): 72 to 144 s each on 16 vCPUs (AMD EPYC, Intel Xeon)."]}